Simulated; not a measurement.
{"formula": "Y6IrIn2", "space_group": "Amm2", "property": "electric field gradients and quadrupole couplings", "method": {"name": "r²SCAN", "program": "dft", "known_error": "These runs use the DFT code's usual PAW data, as the ground state did."}, "notes": ["The gradients are for atoms at rest. Vzz is the tensor's principal value of largest size. A coupling is the size of eQVzz/h, for the isotope's tabulated quadrupole moment Q (Stone, IAEA, INDC(NDS)-0833, 2021). A site's number counts its element's sites in the structure's order.", "Spin–orbit coupling is left out, which can move the gradients at and beside Ir and In. In our tests it moved some heavy elements' by next to nothing, and Bi's in Bi₂Se₃ by over half.", "The gradients are those of the magnetic state, whose order, uneven filling of the orbitals or slight distortion can give a site a gradient or an asymmetry that the structure's symmetry forbids. Where it makes a site's atoms differ, the largest is given. An NQR line leaves out the hyperfine field of that order, which would split it.", "The remaining notes are on the crystal's structure and ground state.", "r²SCAN can give a metal moments that are too large, or that the real one lacks, and can choose the wrong order."], "caution": "Some of these results are doubtful; see the notes after them.", "values": {"sites": {"Y1": {"Vzz_1e21_V_per_m2": 2.47, "asymmetry": 0.85}, "Y2": {"Vzz_1e21_V_per_m2": 2.64, "asymmetry": 0.78}, "Y3": {"Vzz_1e21_V_per_m2": -4.39, "asymmetry": 0.3}, "Y4": {"Vzz_1e21_V_per_m2": 3.51, "asymmetry": 0.25}, "Ir": {"Vzz_1e21_V_per_m2": 33.7, "asymmetry": 0.24, "Vzz_axis": "along a", "isotope": "191Ir", "quadrupole_coupling_size_MHz": 665, "highest_NQR_line_MHz": 335}, "In": {"Vzz_1e21_V_per_m2": 17.9, "asymmetry": 0.11, "isotope": "115In", "quadrupole_coupling_size_MHz": 334, "highest_NQR_line_MHz": 55.6}}}, "structure": {"cell": {"a": 3.886, "b": 15.171, "c": 8.57}, "sites": [["Y", "2a", 0, 0, 0], ["Y", "2b", 0.5, 0, 0.3749], ["Y", "4d", 0, 0.1999, 0.4085], ["Y", "4e", 0.5, 0.1227, 0.7274], ["Ir", "2a", 0, 0, 0.6278], ["In", "4e", 0.5, 0.165, 0.108]], "relaxed_in": "r²SCAN", "starting_structure": "a calculated one from the Alexandria database"}, "ground_state": {"method": "r²SCAN", "program": "dft", "energy_above_hull_meV_per_atom": 44, "magnetic_order": "ferromagnetic"}, "notes_on_the_results": {"notes": ["By Löwdin's projections in the DFT code, Ir's d orbitals hold 8.11 electrons, and dxy + dx²−y² − (dxz + dyz)/2 − dz² is −0.03, with z along the axis of Vzz. These counts move charge from anions to cations, so they compare only between sites with like neighbours, and to about 0.03 electron. A positive imbalance makes Vzz more positive, but uneven p orbitals, which aren't counted, often outweigh it.", "The gradient at Ir is less sure than the known error says.", "At Y1, Y2, Y3, Y4 and In, a coarser mesh of k-points may change the gradient by up to a quarter, or by 0.04 × 10²¹ V/m² where it is small.", "Where the asymmetry is near 1, Vzz's sign and axis say little."]}, "run_times": {"this_property": ["r²SCAN single point with electric field gradients (9 atoms, 1,560 k-points, spin-polarised): 3.9 min on 16 vCPUs (Intel Xeon).", "r²SCAN single point with electric field gradients on a coarser k-mesh as a check (9 atoms, 720 k-points, spin-polarised): 2.9 min on 16 vCPUs (Intel Xeon).", "r²SCAN single point, 2 runs (9 atoms, 336 k-points, spin-polarised): 64 s to 4.9 min each on 16 vCPUs.", "Together these used 3.4 vCPU-hours."]}}